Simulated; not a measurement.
{"formula": "FeRh2Ir", "space_group": "Cmmm", "property": "orbital make-up of the electronic states", "method": {"name": "r²SCAN, with Löwdin's projections of the states", "program": "our DFT code", "known_error": "In our tests on 61 crystals, our DFT code and VASP agreed within 0.05 eV on a centre and 1 point on a share nine times in ten, but another choice of orbitals often changes a share by 10 to 60% of itself, and typically moves a centre by 0.1 eV, or by 0.3 for an early metal's d and 0.7 for a metal's p."}, "notes": ["Our DFT code projects the states on free atoms' orbitals, made orthogonal by Löwdin's method, and our own script averages over energy, so counts and shares are approximate.", "A shell's centre is the mean energy of the middle 80% of its filled states, over all its element's atoms, and its marks are the means around their 10% and 90% points. Its count includes its share of the bonds, so a formally empty shell has one too.", "Energies are from the Fermi level, and states are counted down to −12 eV. A shell may have gaps between its marks, so its centre is a mean and needn't be a level. Weight in a distant band can pull a mark far out, and the centre too.", "Densities of states are of both spins, and are converged to about 5%, except beside narrow peaks and in dips. Those at the Fermi level are averaged over about 0.1 eV, so beside a steep edge they take in its tail.", "The rest of the states lies in shells that aren't named, such as most elements' outer s, or in no orbital, as between the atoms. Most metals' empty p shells aren't projected on, so their neighbours' counts and shares take in part of that weight.", "These states are calculated without spin–orbit coupling, which would split Ir 5d.", "The remaining notes are on the crystal's structure and ground state.", "r²SCAN puts the magnetic metals Cr, Fe and Co too low in energy beside many of their compounds, so one that has been made can seem unstable, most of all where that element is among its competing phases.", "r²SCAN can give a metal moments that are too large, or that the real one lacks, and can choose the wrong order."], "values": {"filled_shells": {"Fe 3d": {"electrons_per_atom": 6.4, "centre_eV": -3.69, "lower_mark_eV": -5.6, "upper_mark_eV": -1.1}, "Rh 4d": {"electrons_per_atom": 8.3, "centre_eV": -3.07, "lower_mark_eV": -5.7, "upper_mark_eV": -0.8}, "Ir 5d": {"electrons_per_atom": 7.9, "centre_eV": -3.6, "lower_mark_eV": -6.1, "upper_mark_eV": -0.8}}, "states_at_the_fermi_level_per_eV_per_atom": 0.87, "mean_states_per_eV_per_atom_in_ranges_from_the_fermi_level": {"−1.5 to 0 eV": 1.12, "−0.3 to 0 eV": 0.78, "0 to 0.3 eV": 0.86, "0 to 1.5 eV": 1.14}, "shares_at_the_fermi_level_percent": {"Rh 4d": 43, "Ir 5d": 27, "Fe 3d": 21, "the rest": 9}, "states_at_the_fermi_level_per_eV_per_atom_of_its_element": {"Fe 3d": 0.71, "Rh 4d": 0.75, "Ir 5d": 0.95}}, "structure": {"cell": {"a": 5.374, "b": 7.503, "c": 2.695}, "sites": [["Fe", "2a", 0, 0, 0], ["Rh", "4f", 0.25, 0.25, 0.5], ["Ir", "2b", 0.5, 0, 0]], "relaxed_in": "r²SCAN", "starting_structure": "a calculated one from the Alexandria database"}, "ground_state": {"method": "r²SCAN", "program": "our DFT code", "energy_above_hull_meV_per_atom": 11, "magnetic_order": "antiferromagnetic"}, "notes_on_the_results": {"notes": ["Within 1.5 eV of the Fermi level the density of states, per eV and atom and averaged over about 0.1 eV, is highest (1.64) at +1.20 eV. Within 1.5 eV of the Fermi level it is lowest (0.76) at −0.15 eV."]}, "run_times": {"this_property": ["Our DFT code, r²SCAN single point with density of states (8 atoms, 455 k-points, 2,592-point k-mesh for the density of states, spin-polarised): 17 s on 16 vCPUs (AMD EPYC)."]}}